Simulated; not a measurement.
{"material": "amorphous SiO₂/largely crystalline HfO₂ with an oxide layer of 75% B and 25% Sn", "family": "dipole layers between amorphous silica and largely crystalline hafnia", "design": {"dopant": "Sn", "codopant": "B", "share": 75}, "added_cations_1e14_per_cm2": {"B": 5.44, "Sn": 1.81}, "method": "Learned potentials made this structure. NEP89 quenched the two films, and PET-MAD relaxed them, and then, with every mass set to 25 u, melted the middle of the stack at 5000 K, held it at 3200 K for 4.5 ps, cooled it to 1400 K in 9 ps and then to 100 K, and relaxed it. r²SCAN at 500 eV (PAW, Γ point, dipole correction) then relaxed it for up to 12 steps, towards 0.12 eV/Å. Atoms tagged 0 stayed where the potentials put them, and those tagged 2 moved as one body. The undoped stacks' and crystalline oxides' values were calculated beforehand in the DFT code, with the same PAW files. A threshold shift is the vacuum step of a blank, which is the same stack with a layer of HfO₂, less this stack's.", "check_against_measurements": "This method missed its check: for six elements, differences between mean shifts were 0.32 V off, where 0.25 was allowed and predicting no change gives 0.44. That supports a large change's direction, and not its size. The other quantities are unchecked. No measured shift was compared for B. No measured shift was compared for Sn.", "limits": "There is no silicon channel, gate metal or fixed charge, and the layer was put at the interface by hand. The potentials have no explicit long-range electrostatics. PET-MAD's energies favour large dipoles more than r²SCAN's do, so it probably exaggerates differences between layers. The slab's free faces can set its gap. The melt's height is fixed by an assumed volume for each oxide, which the added thickness mostly repeats.", "note": "This is one small glass. Its step scatters from glass to glass by 0.6 to 1.2 V, depending on the layer, so only the mean of many is a prediction. A state's shares are as the DFT code divides it among the atoms, and another division would give other shares.", "zero_of_the_shifts": "The blank only adds HfO₂ to HfO₂, which should shift nothing, yet its vacuum step lies 0.26 ± 0.05 V from that of the stack with no layer, for an unknown cause. So the zero of these shifts is unsure by about that much, and those from the blank were mostly more negative than the measured ones. This layer's mean shift is negative from the blank and positive from the stack with no layer, so the calculation doesn't show which way it moves a threshold.", "threshold_shift_of_all_cells_V": {"mean": -0.013, "standard_error": 0.08, "cells": 111, "mean_from_the_stack_with_no_layer": 0.24}, "r2SCAN": {"vacuum_step_hafnia_less_silica_eV": -1.552, "slab_gap_eV": 3.666, "highest_filled_state_shares": {"O": 0.96, "Si": 0.03, "Hf": 0.0, "B": 0.01, "Sn": 0.0}, "lowest_empty_state_shares": {"O": 0.56, "Si": 0.02, "Hf": 0.11, "B": 0.03, "Sn": 0.29}, "threshold_shift_V": 0.164, "largest_force_left_eV_per_angstrom": 0.113, "dopants": {"B": {"effective_coordination_number": 3.14, "oxygen_bond_angstrom": 1.389, "share_of_its_oxygens_on_Si": 0.32, "share_of_its_oxygens_on_Hf": 0.47}, "Sn": {"effective_coordination_number": 4.7, "oxygen_bond_angstrom": 2.035, "share_of_its_oxygens_on_Si": 0.2, "share_of_its_oxygens_on_Hf": 0.6}}, "Si_O_Si_bridges": 43, "oxygens_on_one_Si": 10, "O_O_bonds": 0}, "structure_from_the_learned_potentials": {"cell_angstrom": [10.5, 10.5, 29.0], "elements": "O O O Si O O Si Si O O O O O O Si O O Si Si O O O Si O O Si Si Si Si O O O Si Si O O O O O O O O O Si O Si O O O O O O Si Si Si O Si O Si O Si O O Si O Si Si O O O O O O O Hf O O O Hf O O O Hf O O O O Hf Hf Hf O Hf Hf Hf O Hf Hf O Hf O Hf Hf O O O Hf Hf O O O O O Hf O O O Hf O O O Hf Hf O Hf O Hf Hf O O O O O O O O O Hf O O O O O O O O O O O B Sn O O O O B O B O O Sn B O B B O", "tags": "001010111011001110000110000011110101011110001100110011000111111100001100212122211211121222112121112111212212211112122212222121111112221122221212111111111111111111111", "positions_angstrom": [[1.993, 1.491, 8.993], [4.124, 2.274, 7.596], [1.783, 8.014, 19.726], [9.264, 4.665, 6.071], [8.749, 9.764, 10.661], [5.684, 2.677, 5.564], [5.409, 10.258, 9.555], [3.862, 3.932, 11.308], [6.839, 0.611, 9.87], [8.797, 4.752, 7.626], [7.45, 1.223, 15.647], [0.842, 5.705, 9.789], [2.145, 7.383, 8.056], [10.11, 0.345, 8.748], [6.879, 4.939, 11.149], [9.677, 7.973, 12.434], [3.639, 3.544, 9.76], [0.971, 0.713, 7.985], [4.201, 2.12, 5.99], [4.209, 0.537, 5.628], [8.827, 8.846, 6.081], [6.968, 6.371, 16.031], [8.454, 0.145, 9.35], [0.707, 1.694, 6.702], [6.186, 9.282, 6.06], [2.077, 8.446, 6.823], [9.853, 7.606, 6.391], [4.667, 9.713, 6.449], [4.27, 0.975, 12.024], [6.359, 9.199, 14.868], [7.894, 3.832, 11.812], [6.896, 4.732, 9.514], [0.854, 7.152, 9.02], [9.152, 3.026, 11.149], [7.365, 2.613, 7.695], [4.318, 7.649, 12.238], [4.688, 10.034, 8.037], [1.844, 8.55, 12.848], [10.389, 5.641, 12.31], [0.834, 8.198, 10.316], [5.526, 0.507, 12.987], [10.065, 7.369, 8.017], [2.804, 2.816, 5.417], [7.881, 3.848, 8.613], [4.424, 0.707, 10.436], [6.375, 2.16, 16.356], [1.689, 9.894, 7.428], [1.978, 3.761, 7.694], [0.205, 3.483, 11.192], [7.76, 6.278, 11.512], [3.549, 8.567, 6.148], [7.71, 10.076, 8.084], [6.606, 9.832, 13.4], [0.914, 4.942, 11.238], [2.926, 2.761, 8.563], [8.186, 3.61, 5.398], [1.425, 3.113, 6.309], [5.26, 8.772, 10.285], [9.132, 0.035, 12.049], [6.944, 2.798, 17.759], [9.015, 6.504, 12.568], [9.038, 1.601, 11.797], [4.041, 2.571, 12.179], [0.561, 8.656, 11.861], [9.304, 6.249, 5.655], [7.235, 2.443, 6.073], [7.643, 9.903, 6.474], [7.726, 0.898, 5.782], [8.841, 2.948, 9.569], [2.487, 4.768, 11.675], [0.268, 4.088, 5.738], [0.856, 7.983, 5.84], [8.34, 4.881, 23.549], [9.514, 8.405, 20.025], [1.796, 3.129, 23.173], [9.26, 1.476, 19.694], [8.338, 1.382, 23.545], [0.325, 10.13, 21.788], [9.711, 8.379, 22.074], [6.87, 0.284, 19.331], [8.414, 6.273, 14.083], [0.323, 3.131, 21.786], [6.644, 8.382, 16.691], [8.162, 10.28, 13.308], [9.513, 4.86, 19.999], [3.048, 10.136, 21.59], [4.475, 8.348, 20.007], [1.797, 10.13, 23.175], [1.797, 6.628, 23.169], [7.048, 6.629, 23.177], [4.248, 5.571, 15.946], [3.154, 3.185, 19.523], [4.463, 8.381, 22.072], [5.061, 10.168, 19.364], [3.091, 8.382, 23.541], [8.624, 9.968, 19.104], [8.59, 6.645, 19.364], [2.951, 3.851, 14.285], [7.044, 3.129, 23.174], [5.83, 3.544, 15.661], [8.527, 3.303, 19.216], [0.813, 5.313, 17.622], [0.648, 1.38, 23.601], [4.141, 3.619, 17.741], [3.091, 4.879, 23.54], [9.711, 1.38, 22.074], [5.849, 4.897, 17.32], [5.9, 8.383, 23.602], [5.573, 3.128, 21.784], [6.064, 6.106, 13.825], [8.205, 9.85, 16.932], [4.161, 7.908, 15.91], [0.572, 1.608, 17.608], [3.049, 6.631, 21.586], [1.903, 4.827, 19.208], [5.575, 6.631, 21.787], [4.458, 1.379, 22.074], [0.65, 4.882, 23.599], [10.137, 3.44, 17.869], [8.299, 10.13, 21.59], [7.046, 10.13, 23.174], [9.709, 4.88, 22.074], [8.341, 8.38, 23.547], [3.294, 6.657, 19.432], [0.65, 8.377, 23.6], [1.675, 9.899, 19.709], [3.65, 10.16, 16.362], [1.371, 4.662, 15.825], [9.837, 6.527, 17.84], [5.346, 9.668, 17.417], [7.274, 5.125, 18.75], [8.297, 6.63, 21.591], [0.325, 6.629, 21.78], [5.899, 4.88, 23.598], [9.722, 1.042, 16.246], [4.34, 1.454, 19.959], [4.462, 4.879, 22.07], [5.897, 1.379, 23.6], [3.044, 3.125, 21.587], [3.09, 1.381, 23.55], [4.314, 4.905, 20.01], [8.295, 3.133, 21.59], [3.049, 10.046, 18.268], [5.577, 10.131, 21.781], [4.875, 6.675, 17.902], [2.97, 0.123, 12.461], [4.882, 1.366, 16.194], [2.78, 9.793, 14.648], [5.328, 8.327, 11.601], [3.63, 3.022, 15.9], [0.178, 10.247, 18.428], [2.56, 6.645, 17.431], [1.704, 1.769, 19.311], [2.349, 6.158, 14.178], [3.868, 6.701, 16.775], [2.286, 1.553, 16.478], [7.141, 6.227, 14.619], [7.421, 8.117, 18.557], [0.201, 10.22, 12.164], [4.218, 6.807, 14.081], [2.193, 4.934, 14.75], [5.278, 4.778, 11.501], [2.513, 9.666, 13.32], [8.499, 0.519, 16.225], [6.458, 8.663, 12.306]]}, "structure_after_r2SCAN": {"cell_angstrom": [10.5, 10.5, 29.0], "elements": "O O O Si O O Si Si O O O O O O Si O O Si Si O O O Si O O Si Si Si Si O O O Si Si O O O O O O O O O Si O Si O O O O O O Si Si Si O Si O Si O Si O O Si O Si Si O O O O O O O Hf O O O Hf O O O Hf O O O O Hf Hf Hf O Hf Hf Hf O Hf Hf O Hf O Hf Hf O O O Hf Hf O O O O O Hf O O O Hf O O O Hf Hf O Hf O Hf Hf O O O O O O O O O Hf O O O O O O O O O O O B Sn O O O O B O B O O Sn B O B B O", "tags": "001010111011001110000110000011110101011110001100110011000111111100001100212122211211121222112121112111212212211112122212222121111112221122221212111111111111111111111", "positions_angstrom": [[1.993, 1.491, 8.993], [4.124, 2.274, 7.596], [2.108, 8.342, 19.58], [9.264, 4.665, 6.071], [8.71, 9.956, 10.677], [5.684, 2.677, 5.564], [5.455, 10.389, 9.49], [3.909, 4.042, 11.261], [6.858, 0.791, 9.762], [8.797, 4.752, 7.626], [7.715, 1.504, 15.468], [0.846, 5.707, 9.747], [2.145, 7.383, 8.056], [10.11, 0.345, 8.748], [6.917, 5.064, 11.112], [9.764, 8.102, 12.355], [3.636, 3.594, 9.736], [0.971, 0.713, 7.985], [4.201, 2.12, 5.99], [4.209, 0.537, 5.628], [8.827, 8.846, 6.081], [7.159, 6.583, 15.922], [8.453, 0.248, 9.308], [0.707, 1.694, 6.702], [6.186, 9.282, 6.06], [2.077, 8.446, 6.823], [9.853, 7.606, 6.391], [4.667, 9.713, 6.449], [4.361, 1.11, 11.926], [6.386, 9.472, 14.808], [7.917, 3.964, 11.803], [6.926, 4.783, 9.491], [0.854, 7.152, 9.02], [9.163, 3.112, 11.175], [7.365, 2.613, 7.695], [4.416, 7.836, 12.189], [4.688, 10.034, 8.037], [1.921, 8.71, 12.797], [10.463, 5.751, 12.258], [0.888, 8.23, 10.277], [5.663, 0.66, 12.837], [10.065, 7.369, 8.017], [2.804, 2.816, 5.417], [7.881, 3.848, 8.613], [4.465, 0.857, 10.338], [6.654, 2.427, 16.212], [1.689, 9.894, 7.428], [1.978, 3.761, 7.694], [0.219, 3.558, 11.176], [7.844, 6.395, 11.419], [3.549, 8.567, 6.148], [7.71, 10.076, 8.084], [6.721, 9.998, 13.323], [0.954, 4.997, 11.209], [2.926, 2.761, 8.563], [8.186, 3.61, 5.398], [1.425, 3.113, 6.309], [5.383, 8.931, 10.265], [9.219, 0.177, 12.035], [7.233, 3.057, 17.614], [9.104, 6.636, 12.47], [9.079, 1.757, 11.964], [4.139, 2.696, 12.137], [0.65, 8.778, 11.794], [9.304, 6.249, 5.655], [7.235, 2.443, 6.073], [7.643, 9.903, 6.474], [7.726, 0.898, 5.782], [8.815, 2.936, 9.603], [2.524, 4.854, 11.639], [0.268, 4.088, 5.738], [0.856, 7.983, 5.84], [8.677, 5.189, 23.37], [9.84, 8.71, 19.843], [2.133, 3.436, 22.994], [9.569, 1.765, 19.542], [8.675, 1.69, 23.366], [0.661, 10.438, 21.609], [10.048, 8.687, 21.896], [7.181, 0.563, 19.116], [8.552, 6.407, 13.992], [0.659, 3.439, 21.607], [6.903, 8.613, 16.582], [8.308, 10.335, 13.324], [9.847, 5.155, 19.817], [3.384, 10.444, 21.411], [4.811, 8.642, 19.835], [2.134, 10.438, 22.997], [2.134, 6.936, 22.99], [7.384, 6.937, 22.998], [4.476, 5.81, 15.851], [3.433, 3.474, 19.364], [4.8, 8.689, 21.893], [5.365, 10.476, 19.205], [3.428, 8.689, 23.363], [8.946, 10.255, 18.908], [8.908, 6.934, 19.2], [3.262, 4.113, 14.148], [7.38, 3.437, 22.995], [6.092, 3.815, 15.541], [8.839, 3.592, 19.053], [1.097, 5.566, 17.531], [0.985, 1.688, 23.423], [4.387, 3.843, 17.582], [3.428, 5.187, 23.361], [10.047, 1.688, 21.895], [6.092, 5.15, 17.241], [6.236, 8.691, 23.423], [5.91, 3.436, 21.605], [6.209, 6.268, 13.727], [8.47, 10.103, 16.724], [4.342, 8.14, 15.778], [0.867, 1.899, 17.371], [3.386, 6.939, 21.407], [2.195, 5.13, 19.126], [5.912, 6.939, 21.608], [4.795, 1.687, 21.895], [0.987, 5.19, 23.42], [10.427, 3.715, 17.706], [8.635, 10.438, 21.412], [7.383, 10.438, 22.995], [10.046, 5.188, 21.896], [8.678, 8.688, 23.368], [3.606, 6.964, 19.282], [0.987, 8.685, 23.421], [1.961, 10.213, 19.529], [3.952, 10.363, 16.186], [1.715, 4.769, 15.791], [10.159, 6.831, 17.683], [5.616, 9.884, 17.3], [7.598, 5.401, 18.587], [8.634, 6.938, 21.412], [0.662, 6.937, 21.601], [6.235, 5.187, 23.42], [9.978, 1.32, 16.069], [4.656, 1.77, 19.791], [4.799, 5.187, 21.891], [6.234, 1.687, 23.421], [3.381, 3.433, 21.408], [3.426, 1.689, 23.371], [4.668, 5.199, 19.806], [8.632, 3.441, 21.411], [3.349, 10.366, 18.099], [5.914, 10.439, 21.602], [5.161, 6.98, 17.751], [3.074, 0.256, 12.368], [5.175, 1.605, 16.055], [2.93, 9.973, 14.559], [5.449, 8.488, 11.565], [3.918, 3.248, 15.742], [0.479, 10.559, 18.23], [2.82, 6.901, 17.323], [1.995, 2.088, 19.078], [2.5, 6.355, 14.115], [4.113, 6.958, 16.653], [2.573, 1.785, 16.249], [7.286, 6.39, 14.521], [7.733, 8.395, 18.406], [0.289, 10.352, 12.022], [4.375, 6.989, 14.002], [2.444, 5.12, 14.669], [5.306, 4.927, 11.444], [2.622, 9.816, 13.246], [8.757, 0.781, 16.032], [6.581, 8.781, 12.284]]}, "run_times": ["melt and quench of 2 cells with the learned potential PET-MAD, 64 runs (165 atoms): 3,891 to 7,274 s each on 4 vCPUs (AMD EPYC).", "r²SCAN relaxation, 127 runs (165 atoms): 132 to 909 s each on 16 vCPUs (AMD EPYC, Intel Xeon).", "HSE06 single point, 4 runs (165 atoms): 714 to 772 s each on 16 vCPUs (Intel Xeon)."]}